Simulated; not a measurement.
{"formula": "Sc5CP2", "space_group": "Pbam", "property": "optical response and colour of a metal", "method": {"name": "r²SCAN", "program": "dft", "known_error": "In our tests on 21 metals, its reflectance near 633 nm missed the measured one by 4 percentage points in the median, but by 19 to 28 in copper, TiN and AuAl₂, and in an earlier test by 38 in VN."}, "notes": ["The spectrum is that of independent particles, without local fields or spin–orbit coupling. The free electrons' damping isn't calculated, but taken as 0.1 eV. The transitions between bands are smeared by 0.1 eV, and their lifetimes, which would smooth peaks and dips, are left out.", "A reflectance is a flat surface's at normal incidence, and the colour is that of its mirror reflection in daylight. They and ε are means over polarisations. The film is free-standing and has that mean ε, and the sunlight is AM1.5G. The sphere is far smaller than the wavelength, and a value for a range is a mean over photon energy. The dip is the lowest clear local minimum from 390 to 750 nm, and its place is only rough.", "The lowest plasmon is taken as the first energy at which ε₁ rises through zero with an ε₂ under 2, or under 5 if that zero is sharp. The strongest peak of energy loss can lie far higher. Over 8 eV ε₁ often grazes zero, so the plasmon can be many eV wide, and another zero could have counted. Its energy hasn't been tested against measurement."], "structure": {"cell": {"a": 7.172, "b": 10.354, "c": 3.682}, "sites": [["Sc", "2a", 0, 0, 0], ["Sc", "4g", 0.1299, 0.3049, 0], ["Sc", "4h", 0.1816, 0.5634, 0.5], ["C", "2c", 0, 0.5, 0], ["P", "4h", 0.0833, 0.826, 0.5]], "relaxed_in": "r²SCAN", "starting_structure": "a calculated one from the Alexandria database"}, "values": {"unscreened_plasma_energy_of_free_electrons_eV": 2.21, "least_unscreened_plasma_energy_over_polarisations_eV": 1.57, "polarisation_of_plasmon_and_onset": "along c", "lowest_plasmon_eV": 16.95, "interband_onset_eV": null, "reflectance_percent": {"450 nm": 39, "550 nm": 28, "633 nm": 35, "650 nm": 37}, "permittivity_at_633_nm": {"ε1": 2.8, "ε2": 8.9}, "dip_in_reflectance": {"wavelength_nm": 550, "reflectance_percent": 28}, "interband_ε2": {"0.5 eV": 54, "0.75 eV": 30, "1 eV": 25, "1.25 eV": 15, "1.5 eV": 13, "2 eV": 8.5, "3 eV": 12, "5 eV": 8.4}, "colour_CIELAB": {"L*": 62, "a*": 9, "b*": -10, "C*": 13}, "sunlight_absorbed_by_an_opaque_piece_percent": 56, "daylight_through_a_10_nm_film_percent": 49, "width_of_hyperbolic_range_eV": 0.0, "absorption_of_a_small_sphere_in_water_um2_per_um3": {"400 to 700 nm": 14, "700 to 1350 nm": 9.1}, "mean_interband_ε2_from_800_to_2500_nm": 25}, "ground_state": {"method": "r²SCAN", "program": "dft", "energy_above_hull_meV_per_atom": 24, "magnetic_order": "none"}, "notes_on_the_results": {"notes": ["The free electrons' plasma energy is 2.21 eV (2.1 along a, 1.6 along b and 2.8 along c). The plasmon is given for light polarised along c, where the crystal conducts best. That polarisation's ε₁ first rises through zero at 1.09 eV, but with an ε₂ of 13 that is too damped to count as a plasmon. The lowest zero that is sharp, or has little loss, is the plasmon at 16.95 eV.", "Up to 8 eV, the mean ε₂ of the transitions between bands has a local peak of 12 at 2.9 eV. For light polarised along c, the ε₂ of the transitions between bands is already over 1 at 0.3 eV, the lowest energy that is looked at, so no onset is given. A clear window, in which it stays under 1 just above the plasmon, is looked for only where the plasmon lies under 5 eV.", "At 633 nm, depending on the polarisation, it reflects 36% along a, 38% along b and 32% along c, a contrast of 6 points.", "Between 0.5 and 5 eV, a small sphere of it in water absorbs with its most prominent peak at 2.08 eV, where its cross-section for each volume is 16 μm² per μm³ and ε is 2.7 + 8.2i for the polarisation that absorbs most. By 5 eV that cross-section has risen further, to 47. The sphere's plasmon needs ε₁ near −3.5 and a small ε₂.", "From 0.3 eV, the lowest energy that is looked at, to 0.90 eV, ε₁ is negative for one polarisation and positive for another, and that is the widest of several such stretches. But to count as hyperbolic it has to be larger in size than ε₂ in both, and no such range is 0.05 eV wide. Within that stretch it comes nearest at 0.35 eV, where ε is −5.5 + 121i along a, 22 + 56i along b and −20 + 49i along c."]}, "run_times": {"this_property": ["r²SCAN single point with independent-particle optics (16 atoms, 216 k-points, 108-point k-mesh for the optics, 203 bands, k·p interpolation between the k-points): 2.6 min on 4 vCPUs (AMD EPYC)."]}}